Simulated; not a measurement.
{"formula": "Ag5AuF8", "space_group": "I-4", "property": "dielectric response", "method": {"name": "r²SCAN perturbation theory, at 0 K", "program": "dft", "known_error": "In our tests against measurements, in r²SCAN, electronic permittivities over 5, in transition metals' compounds, were typically 16% too high (12 crystals), and static ones under 20 in those compounds were 13% off (10, mostly measured at room temperature)."}, "notes": ["In our tests on crystals that have gaps under 1.5 eV and no Pb or Bi, the electronic permittivity was up to 40% off.", "The indices and the reflectance, at normal incidence, hold well below the gap and above the vibrations, and the polarisability is by Clausius and Mossotti's relation. A single permittivity is a mean over directions, and the single index and the reflectance follow from the mean electronic permittivity. The principal indices are listed lowest first, and the birefringence is their spread.", "Tensors have x along a and y in the plane of a and b, and a Born tensor is that of the atom at its site's listed position, with a row for each direction of the field. An element's sites are numbered in the structure's order.", "The listed frequencies are harmonic, at Γ and transverse, with each degenerate set given once. Stability away from Γ wasn't calculated.", "The static permittivity is for a cell that keeps its shape, so it leaves out any part from a piezoelectric strain.", "The values leave out spin–orbit coupling.", "The remaining notes are on the crystal's structure and ground state.", "r²SCAN puts Cu's and Ag's filled d levels too high, so such a compound's gap is typically 1 to 2 eV too narrow, and can close."], "caution": "Some of these results are doubtful; see the notes after them.", "values": {"static_permittivity": 10.0, "electronic_permittivity": 5.0, "ionic_permittivity": 5.04, "refractive_index": 2.24, "principal_refractive_indices": [1.999, 2.347, 2.347], "birefringence": 0.348, "reflectance_below_the_gap": 0.146, "electronic_polarisability_Å3_per_formula_unit": 26.8, "static_permittivity_tensor": [[9.93, 0, 0], [0, 9.93, 0], [0, 0, 10.3]], "electronic_permittivity_tensor": [[5.51, 0, 0], [0, 5.51, 0], [0, 0, 4.0]], "born_charges_e": [{"site": "Ag1", "mean": 1.3, "tensor": [[1.61, -0.1, 0], [0.1, 1.61, 0], [0, 0, 0.7]]}, {"site": "Ag2", "mean": 1.36, "tensor": [[1.45, -0.25, -0.07], [-0.37, 1.25, -0.11], [-0.01, -0.06, 1.37]]}, {"site": "Au", "mean": 2.05, "tensor": [[2.61, 0.28, 0], [-0.28, 2.61, 0], [0, 0, 0.92]]}, {"site": "F1", "mean": -0.85, "tensor": [[-0.43, -0.04, 0.06], [0.19, -1.6, 0.19], [0.05, 0.01, -0.52]]}, {"site": "F2", "mean": -1.34, "tensor": [[-1.4, -0.08, -0.11], [-0.1, -1.38, -0.02], [-0.13, 0.08, -1.25]]}], "infrared_active_frequencies_cm-1": [38, 42, 61, 67, 83, 87, 108, 114, 127, 144, 167, 186, 205, 224, 243, 257, 266, 281, 477, 529], "permittivity_that_each_adds": [0.0, 0.43, 0.07, 0.16, 0.26, 0.08, 0.27, 0.2, 0.1, 1.41, 0.45, 0.14, 0.81, 0.01, 0.0, 0.23, 0.0, 0.23, 0.0, 0.19], "other_optical_frequencies_cm-1": [48, 52, 93, 144, 165, 188, 227, 293, 460], "highest_polar_longitudinal_frequency_cm-1": 544}, "structure": {"cell": {"a": 7.08, "c": 7.847}, "sites": [["Ag", "2a", 0, 0, 0], ["Ag", "8g", 0.1178, 0.2703, 0.6039], ["Au", "2c", 0, 0.5, 0.25], ["F", "8g", 0.0248, 0.224, 0.2594], ["F", "8g", 0.1128, 0.3146, 0.9223]], "relaxed_in": "r²SCAN", "starting_structure": "a calculated one from the Alexandria database"}, "ground_state": {"method": "r²SCAN", "program": "dft", "energy_above_hull_meV_per_atom": 45, "magnetic_order": "none"}, "notes_on_the_results": {"notes": ["The k-mesh may be coarse for the vibrations. It wasn't refined further, since a small error in their forces would change the static permittivity by under 4%.", "The least direct gap is only 0.53 eV in r²SCAN, whose gaps are usually too narrow, so the electronic permittivity and the figures that grow with it may be too large. In our tests r²SCAN's ε∞ was 7% above measurement in GaAs, but 29% in Cu₂O, whose band edge has d states.", "Of the 5.04 that the ions add to the mean permittivity, 1.41 comes from the vibration at 144 cm⁻¹ (kinetic energy 81% F and 14% Au), 0.81 from that at 205 cm⁻¹ (93% F) and 0.45 from that at 167 cm⁻¹ (94% F). The lowest vibration that adds 0.1 or more is at 42 cm⁻¹ (67% Ag, 22% Au and 11% F), and adds 0.43. The polar vibrations' mean frequency, weighted by what each adds and taken over inverse squares, is 100 cm⁻¹.", "The lowest optical vibration's kinetic energy is 91% Ag, and the highest one's 82% F and 18% Au."]}, "run_times": {"this_property": ["r²SCAN DFPT Γ-point phonons, permittivity and Born charges with their ground state (14 atoms, 192 k-points, further k-points of its own for the field's response): 1.8 min on 16 vCPUs (Intel Xeon)."]}}